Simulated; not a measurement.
{"series": "Ions by the loss of H from PH₃₋ₙ(NEtMe)ₙ, in the gas", "what_changes": "the number of H ligands that NEtMe replaces, n", "about": "These values are gathered from the members' own records, and the series may have further members that aren't given here. A pair of members is compared in the methods that have both. The methods disagree on it if two put it in opposite orders, each by more than any stated margin, and it's otherwise too close to tell if one is within that margin. Signs are counted likewise. A percentage is null where the mean size is within the margin. Agreement between methods doesn't show that they're right.", "quantities": [{"quantity": "the threshold at 0 K of dissociative attachment, with the electron on what is lost, in eV", "methods_and_checks": ["A threshold is the least energy that an electron has to bring for the parts at rest, with no barrier or resonance calculated, and a negative one means that the step gives out energy. Single points in PySCF, in a triple-zeta basis with diffuse functions (quadruple zeta for CCSD(T)), on ωB97X-D3(BJ) structures, with a shared spin–orbit shift and, unless the value is vertical, zero-point energy. A member may never have been made. Each ion has the lowest form that any start reached. Other isomers weren't searched for, and may lie lower. Thresholds of attachment aren't checked against measurements."], "members": [{"member": "e⁻ + PH3 → PH2 + H⁻", "ωB97M-V": 2.74, "PBE0-D3(BJ)": 2.78, "r²SCAN-D4": 2.67, "B2GP-PLYP-D3(BJ)": 2.87, "CCSD(T)": 2.75}, {"member": "e⁻ + PH2(NEtMe) → PH(NEtMe) + H⁻", "ωB97M-V": 2.37, "PBE0-D3(BJ)": 2.4, "r²SCAN-D4": 2.29, "B2GP-PLYP-D3(BJ)": 2.52, "CCSD(T)": 2.4}, {"member": "e⁻ + PH(NEtMe)2 → P(NEtMe)2 + H⁻", "ωB97M-V": 2.48, "PBE0-D3(BJ)": 2.51, "r²SCAN-D4": 2.38, "B2GP-PLYP-D3(BJ)": 2.64, "CCSD(T)": 2.54}], "agreement": {"margin": 0.05, "all methods": {"on_each_member's_sign": {"agree": 3, "disagree": 0}, "on_each_pair's_order": {"agree": 3, "disagree": 0}}, "PBE0-D3(BJ) against ωB97M-V": {"on_each_member's_sign": {"agree": 3, "disagree": 0}, "on_each_pair's_order": {"agree": 3, "disagree": 0}, "mean_difference": 0.0333, "mean_absolute_difference_as_percent_of_the_mean_size": 1.3, "mean_absolute_difference_in_changes_between_members_as_percent_of_their_mean_size": 2.7}, "r²SCAN-D4 against ωB97M-V": {"on_each_member's_sign": {"agree": 3, "disagree": 0}, "on_each_pair's_order": {"agree": 3, "disagree": 0}, "mean_difference": -0.0833, "mean_absolute_difference_as_percent_of_the_mean_size": 3.3, "mean_absolute_difference_in_changes_between_members_as_percent_of_their_mean_size": 8.1}, "B2GP-PLYP-D3(BJ) against ωB97M-V": {"on_each_member's_sign": {"agree": 3, "disagree": 0}, "on_each_pair's_order": {"agree": 3, "disagree": 0}, "mean_difference": 0.147, "mean_absolute_difference_as_percent_of_the_mean_size": 5.8, "mean_absolute_difference_in_changes_between_members_as_percent_of_their_mean_size": 8.1}, "CCSD(T) against ωB97M-V": {"on_each_member's_sign": {"agree": 3, "disagree": 0}, "on_each_pair's_order": {"agree": 3, "disagree": 0}, "mean_difference": 0.0333, "mean_absolute_difference_as_percent_of_the_mean_size": 1.3, "mean_absolute_difference_in_changes_between_members_as_percent_of_their_mean_size": 13.5}}}, {"quantity": "the threshold at 0 K of dissociative ionisation, in eV", "methods_and_checks": ["A threshold is the least energy that an electron has to bring for the parts at rest, with no barrier or resonance calculated, and a negative one means that the step gives out energy. Single points in PySCF, in a triple-zeta basis with diffuse functions (quadruple zeta for CCSD(T)), on ωB97X-D3(BJ) structures, with a shared spin–orbit shift and, unless the value is vertical, zero-point energy. A member may never have been made. Each ion has the lowest form that any start reached. Other isomers weren't searched for, and may lie lower. The check that follows covers only the members that are marked as within it. On 16 measured thresholds of dissociative ionisation (of halomethanes, three hydrides and three carbonyls), ωB97M-V is off by a mean of 0.25 eV (2.1%), which passes the limit of 3% that was set beforehand, as do its trends."], "members": [{"member": "e⁻ + PH3 → PH2⁺ + H + 2 e⁻", "ωB97M-V": 13.18, "PBE0-D3(BJ)": 13.35, "r²SCAN-D4": 13.51, "B2GP-PLYP-D3(BJ)": 13.18, "CCSD(T)": 13.26}, {"member": "e⁻ + PH2(NEtMe) → PH(NEtMe)⁺ + H + 2 e⁻", "ωB97M-V": 9.66, "PBE0-D3(BJ)": 9.66, "r²SCAN-D4": 9.65, "B2GP-PLYP-D3(BJ)": 9.56, "CCSD(T)": 9.65}, {"member": "e⁻ + PH(NEtMe)2 → P(NEtMe)2⁺ + H + 2 e⁻", "ωB97M-V": 8.52, "PBE0-D3(BJ)": 8.49, "r²SCAN-D4": 8.44, "B2GP-PLYP-D3(BJ)": 8.4, "CCSD(T)": 8.53}], "agreement": {"margin": 0.05, "all methods": {"on_each_member's_sign": {"agree": 3, "disagree": 0}, "on_each_pair's_order": {"agree": 3, "disagree": 0}}, "PBE0-D3(BJ) against ωB97M-V": {"on_each_member's_sign": {"agree": 3, "disagree": 0}, "on_each_pair's_order": {"agree": 3, "disagree": 0}, "mean_difference": 0.0467, "mean_absolute_difference_as_percent_of_the_mean_size": 0.6, "mean_absolute_difference_in_changes_between_members_as_percent_of_their_mean_size": 4.3}, "r²SCAN-D4 against ωB97M-V": {"on_each_member's_sign": {"agree": 3, "disagree": 0}, "on_each_pair's_order": {"agree": 3, "disagree": 0}, "mean_difference": 0.08, "mean_absolute_difference_as_percent_of_the_mean_size": 1.3, "mean_absolute_difference_in_changes_between_members_as_percent_of_their_mean_size": 8.8}, "B2GP-PLYP-D3(BJ) against ωB97M-V": {"on_each_member's_sign": {"agree": 3, "disagree": 0}, "on_each_pair's_order": {"agree": 3, "disagree": 0}, "mean_difference": -0.0733, "mean_absolute_difference_as_percent_of_the_mean_size": 0.7, "mean_absolute_difference_in_changes_between_members_as_percent_of_their_mean_size": 2.6}, "CCSD(T) against ωB97M-V": {"on_each_member's_sign": {"agree": 3, "disagree": 0}, "on_each_pair's_order": {"agree": 3, "disagree": 0}, "mean_difference": 0.0267, "mean_absolute_difference_as_percent_of_the_mean_size": 0.3, "mean_absolute_difference_in_changes_between_members_as_percent_of_their_mean_size": 1.9}}}, {"quantity": "the threshold at 0 K of dissociative attachment, with the electron on what remains, in eV", "methods_and_checks": ["A threshold is the least energy that an electron has to bring for the parts at rest, with no barrier or resonance calculated, and a negative one means that the step gives out energy. Single points in PySCF, in a triple-zeta basis with diffuse functions (quadruple zeta for CCSD(T)), on ωB97X-D3(BJ) structures, with a shared spin–orbit shift and, unless the value is vertical, zero-point energy. A member may never have been made. Each ion has the lowest form that any start reached. Other isomers weren't searched for, and may lie lower. Thresholds of attachment aren't checked against measurements."], "members": [{"member": "e⁻ + PH3 → PH2⁻ + H", "ωB97M-V": 2.28, "PBE0-D3(BJ)": 2.22, "r²SCAN-D4": 2.23, "B2GP-PLYP-D3(BJ)": 2.28, "CCSD(T)": 2.25}, {"member": "e⁻ + PH2(NEtMe) → PH(NEtMe)⁻ + H", "ωB97M-V": 2.39, "PBE0-D3(BJ)": 2.34, "r²SCAN-D4": 2.33, "B2GP-PLYP-D3(BJ)": 2.38, "CCSD(T)": 2.34}, {"member": "e⁻ + PH(NEtMe)2 → P(NEtMe)2⁻ + H", "ωB97M-V": 2.65, "PBE0-D3(BJ)": 2.59, "r²SCAN-D4": 2.58, "B2GP-PLYP-D3(BJ)": 2.64, "CCSD(T)": 2.63}], "agreement": {"margin": 0.05, "all methods": {"on_each_member's_sign": {"agree": 3, "disagree": 0}, "on_each_pair's_order": {"agree": 3, "disagree": 0}}, "PBE0-D3(BJ) against ωB97M-V": {"on_each_member's_sign": {"agree": 3, "disagree": 0}, "on_each_pair's_order": {"agree": 3, "disagree": 0}, "mean_difference": -0.0567, "mean_absolute_difference_as_percent_of_the_mean_size": 2.3, "mean_absolute_difference_in_changes_between_members_as_percent_of_their_mean_size": 2.7}, "r²SCAN-D4 against ωB97M-V": {"on_each_member's_sign": {"agree": 3, "disagree": 0}, "on_each_pair's_order": {"agree": 3, "disagree": 0}, "mean_difference": -0.06, "mean_absolute_difference_as_percent_of_the_mean_size": 2.5, "mean_absolute_difference_in_changes_between_members_as_percent_of_their_mean_size": 5.4}, "B2GP-PLYP-D3(BJ) against ωB97M-V": {"on_each_member's_sign": {"agree": 3, "disagree": 0}, "on_each_pair's_order": {"agree": 3, "disagree": 0}, "mean_difference": -0.00667, "mean_absolute_difference_as_percent_of_the_mean_size": 0.3, "mean_absolute_difference_in_changes_between_members_as_percent_of_their_mean_size": 2.7}, "CCSD(T) against ωB97M-V": {"on_each_member's_sign": {"agree": 3, "disagree": 0}, "on_each_pair's_order": {"agree": 3, "disagree": 0}, "mean_difference": -0.0333, "mean_absolute_difference_as_percent_of_the_mean_size": 1.4, "mean_absolute_difference_in_changes_between_members_as_percent_of_their_mean_size": 8.1}}}]}